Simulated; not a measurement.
{"formula": "LiSc(BH4)4", "space_group": "Ccc2", "property": "spin–orbit splittings at the band edges", "method": {"name": "r²SCAN with spin–orbit coupling", "program": "dft", "known_error": "In our tests on 11 semiconductors with no atom heavier than tellurium, r²SCAN's split-off energies were typically 5% under the measured ones (in Carrier and Wei, arXiv:cond-mat/0403409), while its gaps are usually too narrow, and its spin splittings have had only one test against measurement (Sakano et al., arXiv:1205.3005)."}, "notes": ["The bands, and so the gap, were made self-consistent with spin–orbit coupling, with no atom moved.", "Coordinates of k are in the reciprocal axes of the conventional cell.", "The remaining notes are on the crystal's structure and ground state.", "The gap in r²SCAN is typically 20 to 30% too narrow, by our tests."], "values": {"r²SCAN_gap_without_the_coupling_eV": 5.13, "r²SCAN_gap_with_the_coupling_eV": 5.13, "valence_top_at": "zone-boundary point k = (0.5, 0.5, 0)", "conduction_bottom_at": "near k = (0.17, 0.29, 0)", "valence_spin_splitting_meV": 0, "valence_spin_splitting_coefficient_α_eV_Å": "under 0.05", "conduction_spin_splitting_meV": 2}, "structure": {"cell": {"a": 7.929, "b": 8.878, "c": 11.776}, "sites": [["Li", "4a", 0, 0, -0.0188], ["Sc", "4b", 0, 0.5, 0.21], ["B", "8d", -0.0126, 0.2806, 0.3071], ["B", "8d", 0.2537, 0.4778, 0.0856], ["H", "8d", 0.0224, 0.1654, 0.8592], ["H", "8d", -0.051, 0.265, 0.2065], ["H", "8d", 0.1163, 0.4205, 0.0628], ["H", "8d", 0.1294, 0.3377, 0.3083], ["H", "8d", 0.108, 0.3803, 0.8438], ["H", "8d", 0.1424, 0.1211, 0.0768], ["H", "8d", 0.2253, 0.0861, 0.5239], ["H", "8d", 0.2581, 0.5217, 0.1849]], "relaxed_in": "r²SCAN", "starting_structure": "a calculated one from the Materials Project"}, "ground_state": {"method": "r²SCAN", "program": "dft", "energy_above_hull_meV_per_atom": 6, "magnetic_order": "none"}, "notes_on_the_results": {"notes": ["Without the coupling, neither edge is a threefold level that lies clear of the other bands, so no split-off energy is given.", "Spins at the valence edge: the band's two branches lie within 1 meV of each other. Near the zone-boundary point k = (0.5, 0.5, 0) they have no splitting that is linear in k, or one with a coefficient under 0.05 eV Å.", "Spins at the conduction edge: the band's two branches lie 2.3 meV apart. The edge is a valley away from the k-points at which time reversal makes them meet, so it has no linear coefficient."]}, "run_times": {"this_property": ["r²SCAN+SOC single point with band energies (44 atoms, 32 k-points, with a search for the band edges over many further k-points): 48 s on 16 vCPUs (AMD EPYC)."]}}